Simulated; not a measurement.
{"formula": "Bi4S3", "space_group": "R-3m", "property": "Raman spectrum", "method": {"name": "harmonic modes at Γ, from force constants by displacements in r²SCAN+rVV10", "program": "The DFT code, with our own scripts for the modes and their symmetries", "known_error": "In our tests on 8 metals, half of 23 measured Raman lines were met within 2.1%, but three were 13 to 15% off."}, "notes": ["Only a few kinds of bond are examined in naming a mode's motion, so it may also stretch others.", "The lines' areas aren't calculated.", "The k-points can move a metal's low modes far: in our tests a denser mesh raised one by half in one metal, and made a large imaginary one real in another.", "The vibrations are calculated without spin–orbit coupling, which can shift them with such heavy atoms."], "caution": "Some of these results are doubtful; see the notes after them.", "values": {"lines_allowed_by_symmetry": 6, "strongest_line_cm-1": null, "strongest_line_percent_of_area": null, "strongest_line_efficiency_1e-9_per_cm_per_sr": null, "total_efficiency_1e-9_per_cm_per_sr": null, "lines": [{"frequency_cm-1": 41, "symmetry": "Eg", "kinetic_energy_and_motion": "Bi 95%"}, {"frequency_cm-1": 75, "symmetry": "A1g", "kinetic_energy_and_motion": "Bi 87%"}, {"frequency_cm-1": 100, "symmetry": "Eg", "kinetic_energy_and_motion": "Bi 100%"}, {"frequency_cm-1": 132, "symmetry": "A1g", "kinetic_energy_and_motion": "Bi 100%"}, {"frequency_cm-1": 190, "symmetry": "Eg", "kinetic_energy_and_motion": "S 95%; stretches Bi–S"}, {"frequency_cm-1": 240, "symmetry": "A1g", "kinetic_energy_and_motion": "S 87%"}], "optical_modes_by_where_symmetry_allows_them": {"Raman": "3A1g + 3Eg", "infrared": "3A2u + 3Eu"}}, "structure": {"cell": {"a": 4.163, "c": 39.859}, "sites": [["Bi", "6c", 0, 0, 0.1442], ["Bi", "6c", 0, 0, 0.2892], ["S", "3a", 0, 0, 0], ["S", "6c", 0, 0, 0.412]], "relaxed_in": "r²SCAN+rVV10", "starting_structure": "a calculated one from the Open Quantum Materials Database"}, "ground_state": {"method": "r²SCAN+rVV10", "program": "dft", "energy_above_hull_meV_per_atom": 42, "magnetic_order": "none"}, "notes_on_the_results": {"notes": ["In r²SCAN+rVV10 the crystal has no gap, so any laser would be in resonance.", "A separate calculation of its harmonic spectrum, by frozen waves, found no imaginary mode at its own wavevectors.", "The remaining notes are on the crystal's structure and ground state.", "Learned potentials relaxed some other structures of this formula and put them higher, and DFT didn't calculate them, so one may still be lower.", "Spin–orbit coupling takes the ground state's density of states at the Fermi level from 0.12 to 0.09 per eV per atom."]}, "run_times": {"this_property": ["r²SCAN+rVV10 finite-difference Γ-point phonons with their ground state (7 atoms, 432 k-points): 3.0 min on 16 vCPUs (Intel Xeon)."]}}